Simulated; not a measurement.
{"formula": "La2RhAgC", "space_group": "P4/mmm", "property": "electric field gradients and quadrupole couplings", "method": {"name": "r²SCAN", "program": "dft", "known_error": "In our tests on 74 crystals, 83 quadrupole couplings of various elements lay typically 10% from the measured ones, and within 25% four times in five, though small ones can be far off."}, "notes": ["The gradients are for atoms at rest. Vzz is the tensor's principal value of largest size. A coupling is the size of eQVzz/h, for the isotope's tabulated quadrupole moment Q (Stone, IAEA, INDC(NDS)-0833, 2021)."], "caution": "Some of these results are doubtful; see the notes after them.", "values": {"sites": {"La": {"Vzz_1e21_V_per_m2": -27.5, "asymmetry": 0.28, "Vzz_axis": "at right angles to c (towards a neighbouring C)", "isotope": "139La", "quadrupole_coupling_size_MHz": 137, "highest_NQR_line_MHz": 29.1}, "Rh": {"Vzz_1e21_V_per_m2": -20.7, "asymmetry": 0.0}, "Ag": {"Vzz_1e21_V_per_m2": -3.32, "asymmetry": 0.0}, "C": {"Vzz_1e21_V_per_m2": -3.02, "asymmetry": 0.0}}}, "structure": {"cell": {"a": 5.375, "c": 3.88}, "sites": [["La", "2e", 0, 0.5, 0.5], ["Rh", "1a", 0, 0, 0], ["Ag", "1c", 0.5, 0.5, 0], ["C", "1b", 0, 0, 0.5]], "relaxed_in": "r²SCAN", "starting_structure": "a calculated one from the Alexandria database"}, "ground_state": {"method": "r²SCAN", "program": "dft", "energy_above_hull_meV_per_atom": 87, "magnetic_order": "none"}, "notes_on_the_results": {"notes": ["At Rh, Ag and C, a coarser mesh of k-points may change the gradient by up to a quarter, or by 0.04 × 10²¹ V/m² where it is small."]}, "run_times": {"this_property": ["r²SCAN single point with electric field gradients, 2 runs (5 atoms): 18 s (1,600 k-points) and 27 s (3,388 k-points) on 4 vCPUs (AMD EPYC)."]}}